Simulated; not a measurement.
{"formula": "Hg3BeSe4", "space_group": "I-42m", "property": "phonon spectrum", "method": {"name": "harmonic phonons by finite displacements in r²SCAN+rVV10", "program": "The DFT code for the forces and phonopy 4.13 for the interpolation, with our own scripts for the force constants and sums", "known_error": "In our tests of r²SCAN on insulators without moments, the highest optical frequency at Γ, without any longitudinal shift, was typically 1.3% from the measured one (91 crystals) and the entropy at 298 K 1.2% (62), with nine in ten within about 6 and 4%, but one soft polar mode was 30% too low."}, "notes": ["The force constants are from frozen waves at 4 distinct wavevectors, on a superlattice that is at least 11 Å across. The softest waves were calculated again with more k-points.", "The band gap in r²SCAN+rVV10 is too small for Born charges, so the LO–TO splitting is left out near Γ, and the top of each band of modes may be too low. So may the highest frequency, and any gap between the bands may be too wide or not be real.", "The sums over the modes are given whether or not the crystal survives to each temperature, and leave out anharmonicity and thermal expansion.", "An instability between the calculated wavevectors could be missed, as could a weak one to a uniform strain.", "The Debye temperature is that of a Debye spectrum with the same mean frequency, and can lie far from the usual one, which rests on the sound waves.", "The dispersion's lines are in the reciprocal axes of the conventional cell, and run from Γ up to the wave that doubles the primitive cell. A point with * is interpolated, which is least sure for the lowest branches, and can make a real mode imaginary. Without the LO–TO splitting, its longitudinal modes may be too low at ζ = 0, and any interpolated point is less sure.", "Wavevectors q are in the reciprocal axes of the conventional cell.", "The values leave out spin–orbit coupling."], "caution": "Some of these results are doubtful; see the notes after them.", "structure": {"cell": {"a": 5.894, "c": 11.666}, "sites": [["Hg", "2a", 0, 0, 0], ["Hg", "4d", 0, 0.5, 0.25], ["Be", "2b", 0, 0, 0.5], ["Se", "8i", 0.2191, 0.2191, 0.3886]], "relaxed_in": "r²SCAN+rVV10", "starting_structure": "a calculated one from the Alexandria database"}, "values": {"has_imaginary_modes": false, "highest_frequency_cm-1": 465, "optical_frequencies_at_gamma_cm-1": [18, 18, 28, 41, 49, 49, 116, 116, 124, 166, 167, 167, 167, 168, 175, 175, 191, 198, 440, 440, 453], "frequencies_at_zone_boundary_cm-1": {"q = (0, 0, 1)": [14, 17, 17, 23, 23, 38, 53, 53, 73, 129, 139, 139, 157, 157, 161, 170, 170, 173, 179, 182, 197, 448, 448, 463], "q = (1/2, 1/2, 0)": [18, 21, 23, 23, 29, 44, 50, 51, 81, 132, 138, 140, 148, 152, 157, 163, 163, 170, 188, 192, 200, 442, 461, 465], "q = (1/2, 0, 1/2)": [22, 26, 27, 28, 30, 47, 55, 56, 77, 124, 127, 137, 146, 159, 164, 170, 176, 176, 187, 187, 195, 442, 450, 452]}, "dispersion_cm-1": {"(ζ, 0, 0)": {"ζ = 0": [0, 0, 0, 18, 18, 28, 41, 49, 49, 116, 116, 124, 166, 167, 167, 167, 168, 175, 175, 191, 198, 440, 440, 453], "ζ = 1/4*": [18, 19, 23, 27, 27, 40, 44, 55, 56, 120, 123, 129, 151, 162, 165, 167, 175, 179, 182, 191, 196, 444, 444, 447], "ζ = 1/2*": [20, 23, 27, 31, 32, 45, 54, 60, 74, 124, 129, 136, 146, 160, 162, 169, 178, 179, 184, 187, 196, 443, 450, 451], "ζ = 3/4*": [20, 21, 24, 29, 29, 42, 51, 58, 75, 128, 136, 137, 152, 158, 165, 170, 171, 174, 180, 186, 196, 449, 450, 454], "ζ = 1": [14, 17, 17, 23, 23, 38, 53, 53, 73, 129, 139, 139, 157, 157, 161, 170, 170, 173, 179, 182, 197, 448, 448, 463]}, "(ζ, ζ, 0)": {"ζ = 0": [0, 0, 0, 18, 18, 28, 41, 49, 49, 116, 116, 124, 166, 167, 167, 167, 168, 175, 175, 191, 198, 440, 440, 453], "ζ = 1/8*": [15, 17, 21, 22, 28, 30, 41, 48, 56, 117, 121, 127, 157, 164, 164, 166, 174, 176, 181, 192, 197, 441, 443, 450], "ζ = 1/4*": [19, 22, 25, 27, 30, 39, 46, 54, 69, 120, 130, 134, 149, 158, 162, 165, 169, 177, 187, 194, 196, 443, 450, 451], "ζ = 3/8*": [19, 20, 24, 26, 33, 45, 46, 54, 78, 127, 136, 139, 149, 152, 154, 165, 166, 173, 190, 191, 199, 443, 458, 459], "ζ = 1/2": [18, 21, 23, 23, 29, 44, 50, 51, 81, 132, 138, 140, 148, 152, 157, 163, 163, 170, 188, 192, 200, 442, 461, 465]}, "(0, 0, ζ)": {"ζ = 0": [0, 0, 0, 18, 18, 28, 41, 49, 49, 116, 116, 124, 166, 167, 167, 167, 168, 175, 175, 191, 198, 440, 440, 453], "ζ = 1/4*": [11, 11, 20, 20, 22, 27, 43, 48, 48, 119, 119, 126, 165, 166, 166, 167, 169, 175, 175, 192, 196, 441, 441, 455], "ζ = 1/2*": [16, 16, 22, 22, 22, 34, 49, 49, 55, 126, 126, 128, 162, 164, 164, 170, 170, 173, 173, 192, 195, 444, 444, 458], "ζ = 3/4*": [17, 17, 17, 23, 23, 37, 51, 51, 68, 129, 134, 134, 159, 159, 161, 171, 171, 172, 175, 187, 196, 447, 447, 461], "ζ = 1": [14, 17, 17, 23, 23, 38, 53, 53, 73, 129, 139, 139, 157, 157, 161, 170, 170, 173, 179, 182, 197, 448, 448, 463]}}, "density_of_states": {"bin_width_cm-1": 25, "percent_of_modes": [11, 17, 8, 2, 2, 12, 21, 15, 0, 0, 0, 0, 0, 0, 0, 0, 0, 7, 6]}, "mean_frequency_cm-1": 152, "mean_frequency_by_element_cm-1": {"Hg": 59, "Be": 431, "Se": 152}, "debye_temperature_of_the_mean_frequency_K": 291, "widest_gap_cm-1": 240, "branch_groups": [{"branches": 9, "range_cm-1": [0, 81], "kinetic_energy_percent": {"Hg": 82, "Se": 17}}, {"branches": 12, "range_cm-1": [116, 200], "kinetic_energy_percent": {"Se": 86, "Hg": 13}}, {"branches": 3, "range_cm-1": [440, 465], "kinetic_energy_percent": {"Be": 94}}], "zero_point_energy_meV_per_atom": 28.2, "vibrational_free_energy_meV_per_atom": {"50 K": 26, "100 K": 18, "200 K": -12, "298 K": -51, "600 K": -216, "1000 K": -494}, "vibrational_entropy_J_per_K_mol_atoms": {"50 K": 10.7, "100 K": 20.6, "200 K": 34.3, "298 K": 43.3, "600 K": 60.1, "1000 K": 72.7}, "isochoric_heat_capacity_J_per_K_mol_atoms": {"50 K": 11.1, "100 K": 17.4, "200 K": 21.8, "298 K": 23.3, "600 K": 24.5, "1000 K": 24.8}, "isochoric_specific_heat_at_298_K_J_per_g_K": 0.201, "mean_on_site_force_constant_N_per_m": {"Hg": 69, "Be": 102, "Se": 123}, "rms_displacement_along_one_axis_at_298_K_Å": {"Hg": 0.186, "Be": 0.119, "Se": 0.127}, "rms_displacement_along_one_axis_at_0_K_Å": {"Hg": 0.048, "Be": 0.072, "Se": 0.045}, "rms_displacement_by_axis_at_298_K_Å": {"Hg": {"c": 0.184, "perpendicular to c": 0.187}, "Be": {"c": 0.12, "perpendicular to c": 0.119}, "Se": {"c": 0.129, "perpendicular to c": 0.127}}}, "ground_state": {"method": "r²SCAN+rVV10", "program": "dft", "energy_above_hull_meV_per_atom": 38, "magnetic_order": "none"}, "notes_on_the_results": {"notes": ["With so small a gap the electrons are smeared by 0.15 eV, as a metal's are, which can put some of them across it.", "The zone's boundary is listed only where a wave doubles the cell. The softest mode there has 83% of its kinetic energy on Hg and 17% on Se, and moves the atoms mostly along c. Hg moves furthest.", "The remaining notes are on the crystal's structure and ground state.", "In r²SCAN+rVV10, a gap as narrow as this crystal's is often half the real one, or less."]}, "run_times": {"this_property": ["r²SCAN+rVV10 single point (8 atoms, 576 k-points): 40 s on 4 vCPUs (AMD EPYC).", "r²SCAN+rVV10 single point, 47 runs: from 18 s (8 atoms, 1,024 k-points) to 2.8 min (16 atoms, 288 k-points) on 16 vCPUs, summing to 64 min.", "phonopy, phonon spectrum and thermal properties from given force constants (8 atoms): 1 s on 4 vCPUs (Intel Xeon).", "phonopy, phonon density of states from given force constants (8 atoms): 1 s on 4 vCPUs (Intel Xeon).", "phonopy, phonon dispersion from given force constants (8 atoms): 1 s on 4 vCPUs (Intel Xeon).", "Together these used 17 vCPU-hours."]}}